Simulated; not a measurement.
{"step": "Ta(CH3OH)(CH3O)3(NH)* → Ta(CH3O)3(NH)* + CH3OH*", "face": "ε-TaN(10-11)", "about": "Part of a network of reactions for the thermal atomic layer deposition of TaN on itself. The slab was cut from the crystal at rev-vdW-DF2's lattice (a = 5.210, c = 2.913 Å), and is 9.2 Å thick, with its lowest 58% of atoms held and N outermost. In rev-vdW-DF2 it had the lowest surface energy of 12 endings with the film's own formula, of 4 low-index faces that aren't polar, each in its smallest cell. In rev-vdW-DF2's tests of this slab with Cl, CO and an adatom, a finer k-mesh than the energies' moved an energy of adsorption by up to 0.02 eV (0.7%), a wider cell (where the site was the same) by 0.006 eV (0.3%), and more held layers by 0.03 eV (1.1%), where the percentages are of those energies' mean size. Vibrations are taken on a rigid slab, so by the reduced mass the stretch of a bond to one of its N, other than H's, can be a quarter or more too low. The film is taken to be this form of the crystal, though it may grow in another, or be amorphous.", "method": "Plane-wave PAW DFT in our DFT code. rev-vdW-DF2 made the structures and vibrations, from starts that learned potentials proposed, and r²SCAN+rVV10, optB88-vdW and RPBE are single points on those structures. optB88-vdW is close kin to rev-vdW-DF2, so their agreement shows little, and RPBE has no dispersion, so it binds large fragments too weakly. A star marks what is adsorbed. Each fragment is alone in its cell on a clean face, where a film that grows is crowded and rough. Energies are electronic, with no zero-point energy unless they say so. The slab is Ta84N84, with its lowest 98 atoms held, in a cell of 1.96 nm² by 27.5 Å, with a dipole correction. Its k-mesh is 2×2 shifted for structures and 2×2 shifted for energies, which are extrapolated from a Gaussian smearing of 0.2 eV. Each energy had a search for lower electronic states. rev-vdW-DF2's also tested for a magnet, and the other methods have spin only where it found one. Wavenumbers are with the slab held still, so by the reduced mass the stretch of a bond to one of its atoms is too low, by up to about half where that atom is much the lighter. Reactants and products are each at their lowest found, and apart, from runs that aren't among those timed here. Atoms count as bonded within 1.22 times the sum of their covalent radii plus 0.1 Å, and hollows of different stacking aren't told apart.", "search": "The learned potential PET-MAD began 18 scans and 40 guesses with the bonds half made, and refined the lowest, which it also tried at 24 other places. Another learned potential climbed from 32 copies of the lowest tops. DFT tried 2 of the lowest paths, and a lower one may exist. Moves between sites and conformers are taken to be faster than the step. One calculator jumped between all these structures, which is the likely cause of any warning on its trajectory's energy.", "known_errors": ["Against 15 barriers of small molecules on Ru, Rh, Ir and NiAl, derived from measurements (three are those of functionals that match molecular beams, one of them RPBE), the mean absolute error was 0.41 eV (46% of the mean size) in rev-vdW-DF2, 0.50 (55%) in r²SCAN+rVV10, 0.35 (39%) in optB88-vdW and 0.16 (18%) in RPBE. On average rev-vdW-DF2 put the 7 from the gas 0.56 eV (77%) too low, the 5 splittings on the surface 0.29 eV (31%) too low and the 3 recombinations 0.28 eV (22%) too high. In rev-vdW-DF2, 29 differences between them of over 0.2 eV (0.87 on average) were 58% off, and 86% had the right sign. So rev-vdW-DF2 missed our pass mark (0.2 eV and 25%, with differences under 50% off and 85% right in sign). RPBE met it. Trends between faces are barely tested. No measured case had a halogen, a precursor or a large ligand, or was on Mo or a silicide.", "In all 26 whole reactions that were checked against tabulated enthalpies (of metal halides, carbonyls and RuO₄), all four methods put the way from the gaseous precursor to the film too far uphill, by a mean 1.6 to 1.9 eV a molecule (47% to 57% of the mean size). Their spread doesn't show this error, and how it's shared among the steps is unknown.", "A random 162 steps were searched again on PET-MAD alone, about three times as hard and from another seed. In rev-vdW-DF2 its top was over 0.1 eV lower (about 14% of a typical barrier) in 24, and that much higher in 11. Only 10 of the lower ones were converged saddles that lead to the products, and those were at most 0.5 eV lower.", "As a test of the program alone, VASP made r²SCAN+rVV10 single points on the same structures for 1099 steps of smaller fragments without spin. Its barriers differed from our DFT code's by a mean 0.004 eV (0.6% of their mean size), and by at most 0.03."], "outcome": "The top is a saddle that was converged on DFT's forces, with a negative curvature along its mode. DFT relaxations from its two sides gave the structures before and after it. Those could stop at 0.05 eV/Å, so either may be a shelf and no true minimum.", "top_above_the_reactants_eV": {"rev-vdW-DF2": 0.29, "r²SCAN+rVV10": 0.38, "optB88-vdW": 0.3, "RPBE": 0.33, "range": "0.09 eV, 28% of their mean size (0.09 eV without RPBE)"}, "reaction_energy_eV": {"rev-vdW-DF2": -0.96, "r²SCAN+rVV10": -0.97, "optB88-vdW": -0.95, "RPBE": -0.96, "range": "0.02 eV, 2% of their mean size (0.02 eV without RPBE)", "signs": "agree"}, "rates": {"about": "By transition-state theory, at kT/h over the highest in free energy of the top and the two sides, with no tunnelling, diffusion or count of equivalent paths. Where two fragments meet, a constant is per site, and is to be multiplied by both coverages. The adsorbate's atoms vibrate harmonically on a rigid slab, with imaginary modes and those under 50 cm⁻¹ raised to that, which understates the entropy of what is loosely bound.", "°C": [200, 300, 400], "forward": {"rev-vdW-DF2_zero_point_change_to_the_top_eV": -0.05, "rev-vdW-DF2_prefactor_over_the_top_at_300_°C_per_s": "6.3e+12", "log10_rate_constant_per_s": {"rev-vdW-DF2": [10.1, 10.7, 11.0], "r²SCAN+rVV10": [9.2, 9.9, 10.4], "optB88-vdW": [10.0, 10.6, 11.0], "RPBE": [9.8, 10.3, 10.8], "range": [0.9, 0.8, 0.6], "range_without_RPBE": [0.9, 0.8, 0.6]}}, "backward": {"rev-vdW-DF2_zero_point_change_to_the_top_eV": -0.04, "rev-vdW-DF2_prefactor_over_the_top_at_300_°C_per_s": "2.5e+12", "log10_rate_constant_per_s": {"rev-vdW-DF2": [-0.6, 1.7, 3.3], "r²SCAN+rVV10": [-1.5, 0.9, 2.6], "optB88-vdW": [-0.6, 1.7, 3.3], "RPBE": [-1.0, 1.4, 3.0], "range": [0.9, 0.8, 0.7], "range_without_RPBE": [0.9, 0.8, 0.7]}}}, "in_rev-vdW-DF2": {"apart": {"Ta(CH3OH)(CH3O)3(NH)*": "Ta to 1 N and 3 Ta; O to 1 Ta (×2); N to 2 Ta", "Ta(CH3O)3(NH)*": "Ta to 2 N and 4 Ta; O to 1 Ta (×2); N to 2 Ta", "CH3OH*": "O to 1 Ta"}, "along_the_path": {"before": {"eV_against_the_top_on_the_structures_mesh": -0.19, "parting_Ta1–O6_Å": 2.44, "bonded": "Ta to 2 N and 4 Ta; O to 1 Ta (×3); N to 2 Ta"}, "top": {"eV_against_the_top_on_the_structures_mesh": 0.0, "parting_Ta1–O6_Å": 3.4, "bonded": "Ta to 2 N and 4 Ta; O to 1 Ta (×3); N to 2 Ta"}, "after": {"eV_against_the_top_on_the_structures_mesh": -0.79, "parting_Ta1–O6_Å": 5.34, "bonded": "Ta to 2 N and 4 Ta; O to 1 Ta (×3); N to 2 Ta"}}, "at_the_top": {"bonds_to_the_slab_Å": {"Ta1–N(s)": [1.99, 2.15], "Ta1–Ta(s)": [2.83, 3.02, 3.15, 3.6], "O6–Ta(s)": [2.34], "O12–Ta(s)": [2.2], "O17–Ta(s)": [2.1], "N23–Ta(s)": [2.2, 2.21]}, "own_bonds_Å": {"C2–O6": 1.44, "Ta1–O12": 2.19, "C8–O12": 1.43, "Ta1–O17": 2.1, "C13–O17": 1.44, "Ta1–O22": 1.94, "C18–O22": 1.41, "Ta1–N23": 2.22}, "bader_charge_e": -0.59, "bader_charges_e": {"Ta1": 2.4, "C2": 0.45, "O6": -1.15, "C8": 0.49, "O12": -1.15, "C13": 0.46, "O17": -1.17, "C18": 0.54, "O22": -1.14, "N23": -1.42}, "work_function_eV": {"clean": 4.27, "with_it": 3.51}, "d_band_centre_of_the_bonded_atoms_when_clean_eV": 0.92, "largest_move_of_a_slab_atom_Å": 0.15, "wavenumbers_cm-1": "100i 38 69 78 79 87 96 114 121 135 145 150 155 160 175 181 186 201 227 247 257 285 311 331 373 384 448 468 476 492 573 622 857 970 990 997 1032 1086 1120 1127 1130 1137 1137 1140 1148 1241 1405 1408 1409 1420 1420 1423 1429 1432 1441 1445 1446 1452 2874 2886 2928 2933 2940 2943 2955 2985 2999 3006 3017 3047 3255 3382", "structure_Å": "Ta1 0.00 0.00 1.10; C2 -0.98 3.77 2.45; H3 -0.03 4.11 2.02; H4 -1.61 4.64 2.71; H5 -0.80 3.16 3.35; O6 -1.63 2.96 1.44; H7 -2.58 2.75 1.63; C8 2.29 -1.87 2.38; H9 3.35 -2.16 2.30; H10 2.09 -1.47 3.39; H11 1.67 -2.77 2.22; O12 1.99 -0.87 1.40; C13 1.97 1.94 2.63; H14 2.85 1.28 2.57; H15 1.41 1.71 3.55; H16 2.30 2.99 2.62; O17 1.12 1.73 1.49; C18 -1.43 -0.20 3.89; H19 -1.57 -1.18 4.37; H20 -2.37 0.08 3.37; H21 -1.24 0.54 4.68; O22 -0.34 -0.25 3.00; N23 -2.16 -0.25 0.68; H24 -2.42 -1.10 1.22; Ta(s) -1.31 -0.81 -1.27; Ta(s) -1.70 2.50 -0.85; Ta(s) 2.01 -1.27 -0.76; N(s) -0.23 1.05 -0.77; Ta(s) 1.71 2.11 -0.48; N(s) 0.10 -1.68 0.05; Ta(s) -3.96 0.26 -0.49"}}, "notes": ["Whatever has over nine atoms other than H is in a wider cell than the rest. Each energy is taken against its own cell's clean slab."], "run_times": ["a search for a fragment's poses with the learned potential PET-MAD (192 atoms): 2,929 s on 16 vCPUs (Intel Xeon).", "a search for a step's saddles with the learned potential PET-MAD (192 atoms): 2,292 s on 16 vCPUs (AMD EPYC).", "rev-vdW-DF2 search for a saddle and its ends in our DFT code, with the learned potential PET-MAD choosing the steps, 2 runs (192 atoms): 2,415 to 15,170 s each on 16 vCPUs (Intel Xeon).", "rev-vdW-DF2 relaxation of a slab in our DFT code (168 atoms): 202 s on 16 vCPUs (Intel Xeon).", "a run of our DFT code that needed more memory, 2 runs (168 to 192 atoms): 312 to 424 s each on 16 vCPUs (AMD EPYC).", "rev-vdW-DF2 single point on a slab in our DFT code, with a search for lower electronic states, 2 runs (168 to 192 atoms): 774 to 890 s each on 32 vCPUs (AMD EPYC).", "r²SCAN+rVV10 single point on a slab in our DFT code, with a search for lower electronic states, 2 runs (168 to 192 atoms): 609 to 1,000 s each on 16 vCPUs (AMD EPYC, Intel Xeon).", "optB88-vdW single point on a slab in our DFT code, with a search for lower electronic states, 2 runs (168 to 192 atoms): 294 to 496 s each on 16 vCPUs (AMD EPYC, Intel Xeon).", "RPBE single point on a slab in our DFT code, with a search for lower electronic states, 2 runs (168 to 192 atoms): 218 to 431 s each on 16 vCPUs (AMD EPYC, Intel Xeon).", "rev-vdW-DF2 single point on a slab in our DFT code, with a search for lower electronic states (168 atoms): 192 s on 16 vCPUs (AMD EPYC).", "searches for saddles and their ends with a learned potential, and not DFT (192 atoms): 50 s on one shared H100.", "rev-vdW-DF2 force constants of an adsorbate by finite differences in our DFT code, 4 runs (192 atoms): 3,514 to 9,845 s each on 16 vCPUs (AMD EPYC, Intel Xeon)."]}